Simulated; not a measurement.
{"formula": "Sm3Tl5", "space_group": "Cmcm", "property": "plasma frequency and Fermi velocity", "method": {"name": "r²SCAN", "program": "Our DFT code and BoltzTraP2 26.3.1", "known_error": "In our tests on 28 metals, its plasma frequencies missed the measured ones by 13% in the median and were mostly too high, most of all in the magnets Fe and FeSn, at 1.7 and 2.6 times the measured."}, "notes": ["BoltzTraP2 interpolated the bands from 1475 irreducible k-points. The sums over the Fermi surface are at 300 K, without spin–orbit coupling. The plasma frequency is Drude's, unscreened. All electrons are taken to have one mean free path λ, which isn't calculated. Correlations that make electrons heavier are left out.", "The remaining notes are on the crystal's structure and ground state.", "Sm is calculated as trivalent, with its 4f electrons held in the core, so their moment and levels are left out. Its PAW file is pslibrary's, regenerated with an added f projector that was set by agreement with VASP.", "The ground state's values with spin–orbit coupling are our DFT code's without it, plus the changes that VASP finds in r²SCAN, since our DFT code can't add it with our PAW files that hold 4f electrons in the core."], "values": {"plasma_frequency_eV": 2.88, "rms_fermi_velocity_1e5_m_per_s": 4.22, "resistivity_times_mean_free_path_1e-16_ohm_m2": 26.8, "lowest_plasma_frequency_eV": 2.65, "highest_plasma_frequency_eV": 2.99, "resistivity_times_mean_free_path_along_best_axis_1e-16_ohm_m2": 25.3, "resistivity_times_mean_free_path_along_worst_axis_1e-16_ohm_m2": 30.1}, "structure": {"cell": {"a": 10.158, "b": 8.235, "c": 10.56}, "sites": [["Sm", "4c", 0, 0.1233, 0.25], ["Sm", "8e", 0.2965, 0, 0], ["Tl", "4c", 0, 0.5076, 0.25], ["Tl", "8f", 0, 0.1938, 0.5413], ["Tl", "8g", 0.2179, 0.7931, 0.25]], "relaxed_in": "r²SCAN", "starting_structure": "a calculated one from the Materials Project"}, "ground_state": {"method": "r²SCAN", "program": "our DFT code", "energy_above_hull_meV_per_atom": 0, "magnetic_order_without_4f_moments": "none"}, "notes_on_the_results": {"notes": ["The plasma frequency is 2.99 eV along c, 2.99 along a and 2.65 along b, with a root mean square of 2.88. On their own k-mesh, these sums have 0.49 states per eV and atom at the Fermi level.", "The resistivity times λ is 25.3 × 10⁻¹⁶ Ω m² along c, 25.4 along a and 30.1 along b, with a harmonic mean of 26.8."]}, "run_times": {"this_property": ["Our DFT code, r²SCAN single point with band energies, 9 runs (16 atoms, 108 k-points): from 13 s (bands at 42 k-points) to 1.9 min (bands at 1,475 k-points) on 16 vCPUs (AMD EPYC), summing to 6.8 min.", "BoltzTraP2, band interpolation and Boltzmann transport, 5 runs (16 atoms, 9 bands): from 2 s (42 irreducible k-points) to 10 s (1,475 irreducible k-points) on 4 vCPUs (AMD EPYC), summing to 22 s.", "Together these used 1.8 vCPU-hours."]}}